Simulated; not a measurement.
{"formula": "Cu3POSe3", "space_group": "Cm", "property": "phonon spectrum", "method": {"name": "harmonic phonons by finite displacements in r²SCAN", "program": "The DFT code for the forces and phonopy 4.13 for the dynamical matrices, with our own scripts for the force constants, their interpolation and the sums", "known_error": "In our tests of r²SCAN on insulators without moments, the highest optical frequency at Γ, without any longitudinal shift, was typically 1.3% from the measured one (91 crystals) and the entropy at 298 K 1.2% (62), with nine in ten within about 6 and 4%, but one soft polar mode was 30% too low. Those tests had phonopy's usual interpolation, and not this one, which hasn't been tested against measurement. It's least sure for the softest sound waves, which it can make too stiff or too soft, and so for the displacements, above all in layers, chains or molecules."}, "notes": ["The force constants are from frozen waves at 6 distinct wavevectors, on a superlattice that is at least 11 Å across.", "The LO–TO splitting is from Born charges and ε∞ found by perturbation theory with r²SCAN.", "The optical frequencies at Γ are without the shift of the longitudinal modes.", "The sums over the modes are given whether or not the crystal survives to each temperature, and leave out anharmonicity and thermal expansion.", "An instability between the calculated wavevectors could be missed, as could a weak one to a uniform strain.", "The Debye temperature is that of a Debye spectrum with the same mean frequency, and can lie far from the usual one, which rests on the sound waves.", "Wavevectors q are in the reciprocal axes of the conventional cell.", "The remaining notes are on the crystal's structure and ground state.", "r²SCAN binds monovalent Cu in oxides too weakly against divalent Cu and the metal, by about 0.1 eV for each Cu atom in our test against measurement. So it makes Cu₂O unstable against CuO and Cu, though the real one is stable.", "r²SCAN puts Cu's and Ag's filled d levels too high, so such a compound's gap is typically 0.6 to 1.1 eV too narrow, and can close."], "values": {"has_imaginary_modes": false, "highest_frequency_cm-1": 1019, "optical_frequencies_at_gamma_cm-1": [40, 56, 62, 81, 95, 96, 138, 149, 163, 172, 179, 192, 213, 236, 241, 258, 264, 292, 396, 399, 998], "highest_longitudinal_frequency_at_gamma_cm-1": 1019, "frequencies_at_zone_boundary_cm-1": {"q = (1/2, 1/2, 1/2)": [33, 44, 52, 59, 68, 77, 90, 96, 122, 132, 151, 157, 166, 180, 186, 211, 237, 243, 251, 259, 286, 396, 411, 1006], "q = (1, 0, 0)": [35, 50, 51, 63, 64, 64, 83, 90, 111, 145, 146, 164, 174, 177, 190, 222, 229, 234, 245, 257, 297, 411, 417, 1013], "q = (1/2, 1/2, 0)": [42, 50, 55, 62, 63, 67, 88, 94, 121, 133, 141, 159, 165, 186, 189, 210, 232, 246, 249, 266, 288, 396, 433, 1002], "q = (0, 0, 1/2)": [43, 50, 50, 60, 61, 66, 93, 96, 111, 133, 155, 166, 175, 180, 181, 204, 231, 247, 252, 252, 293, 417, 420, 1010], "q = (1, 0, 1/2)": [45, 49, 58, 58, 64, 68, 69, 81, 120, 132, 134, 163, 178, 179, 187, 225, 229, 244, 252, 263, 293, 401, 414, 1006]}, "dispersion_cm-1": {"(ζ, 0, 0)": {"ζ = 0": [0, 0, 0, 40, 56, 62, 81, 95, 96, 139, 149, 164, 172, 180, 192, 213, 236, 242, 258, 264, 292, 399, 420, 998], "ζ = 1/4*": [24, 28, 41, 43, 58, 64, 84, 92, 94, 139, 148, 165, 176, 176, 190, 214, 235, 241, 259, 262, 292, 407, 418, 1000], "ζ = 1/2*": [39, 47, 48, 56, 58, 68, 87, 87, 104, 139, 146, 165, 175, 179, 186, 217, 232, 239, 257, 259, 293, 414, 418, 1003], "ζ = 3/4*": [38, 53, 53, 60, 60, 66, 83, 87, 111, 142, 145, 170, 171, 178, 189, 220, 229, 236, 250, 258, 296, 411, 419, 1009], "ζ = 1": [35, 50, 51, 63, 64, 64, 83, 90, 111, 145, 146, 164, 174, 177, 190, 222, 229, 234, 245, 257, 297, 411, 417, 1013]}, "(0, ζ, 0)": {"ζ = 0": [0, 0, 0, 41, 58, 62, 81, 95, 99, 138, 151, 163, 172, 179, 193, 213, 236, 241, 258, 268, 292, 396, 422, 998], "ζ = 1/4*": [21, 28, 42, 52, 58, 63, 82, 96, 101, 140, 149, 158, 170, 183, 190, 212, 235, 244, 255, 268, 289, 396, 422, 999], "ζ = 1/2*": [35, 49, 54, 59, 62, 65, 87, 97, 113, 136, 142, 158, 168, 183, 188, 213, 234, 245, 251, 264, 288, 399, 422, 1004], "ζ = 3/4*": [41, 52, 57, 61, 64, 64, 84, 92, 113, 143, 144, 164, 168, 177, 190, 217, 232, 238, 248, 259, 294, 406, 420, 1010], "ζ = 1": [35, 50, 51, 63, 64, 64, 83, 90, 111, 145, 146, 164, 174, 177, 190, 222, 229, 234, 245, 257, 297, 411, 417, 1013]}, "(0, 0, ζ)": {"ζ = 0": [0, 0, 0, 40, 56, 62, 81, 96, 97, 142, 149, 164, 172, 181, 192, 213, 236, 241, 259, 264, 297, 399, 415, 1009], "ζ = 1/8*": [20, 20, 32, 41, 57, 62, 82, 96, 97, 142, 151, 164, 172, 180, 191, 212, 236, 242, 258, 262, 295, 402, 415, 1009], "ζ = 1/4*": [36, 37, 42, 55, 58, 63, 86, 95, 97, 139, 156, 163, 173, 180, 187, 208, 235, 244, 256, 257, 293, 408, 417, 1010], "ζ = 3/8*": [43, 46, 47, 60, 60, 66, 94, 94, 103, 135, 159, 163, 174, 181, 183, 205, 233, 246, 253, 254, 292, 415, 419, 1010], "ζ = 1/2": [43, 50, 50, 60, 61, 66, 93, 96, 111, 133, 155, 166, 175, 180, 181, 204, 231, 247, 252, 252, 293, 417, 420, 1010]}}, "density_of_states": {"bin_width_cm-1": 100, "percent_of_modes": [34, 29, 25, 2, 7, 0, 0, 0, 0, 0, 4]}, "mean_frequency_cm-1": 205, "mean_frequency_by_element_cm-1": {"Cu": 112, "P": 407, "O": 414, "Se": 161}, "debye_temperature_of_the_mean_frequency_K": 393, "widest_gap_cm-1": 565, "branch_groups": [{"branches": 15, "range_cm-1": [0, 193], "kinetic_energy_percent": {"Cu": 52, "Se": 42}}, {"branches": 5, "range_cm-1": [204, 268], "kinetic_energy_percent": {"Se": 46, "O": 29, "Cu": 22}}, {"branches": 1, "range_cm-1": [286, 298], "kinetic_energy_percent": {"P": 42, "O": 31, "Se": 23}}, {"branches": 2, "range_cm-1": [395, 433], "kinetic_energy_percent": {"P": 76, "O": 14}}, {"branches": 1, "range_cm-1": [998, 1019], "kinetic_energy_percent": {"O": 63, "P": 37}}], "zero_point_energy_meV_per_atom": 38.1, "vibrational_free_energy_meV_per_atom": {"50 K": 37, "100 K": 32, "200 K": 11, "298 K": -20, "600 K": -157, "1000 K": -396}, "vibrational_entropy_J_per_K_mol_atoms": {"50 K": 5.4, "100 K": 13.5, "200 K": 26.1, "298 K": 34.7, "600 K": 51.1, "1000 K": 63.5}, "isochoric_heat_capacity_J_per_K_mol_atoms": {"50 K": 8.4, "100 K": 15.2, "200 K": 20.6, "298 K": 22.4, "600 K": 24.1, "1000 K": 24.6}, "isochoric_specific_heat_at_298_K_J_per_g_K": 0.378, "mean_on_site_force_constant_N_per_m": {"Cu": 63, "P": 417, "O": 253, "Se": 150}, "rms_displacement_along_one_axis_at_298_K_Å": {"Cu": 0.15, "P": 0.091, "O": 0.112, "Se": 0.108}, "rms_displacement_along_one_axis_at_0_K_Å": {"Cu": 0.057, "P": 0.046, "O": 0.064, "Se": 0.044}, "rms_displacement_by_axis_at_298_K_Å": {"Cu": {"a": 0.141, "b": 0.155, "c": 0.136}, "P": {"a": 0.094, "b": 0.088, "c": 0.085}, "O": {"a": 0.109, "b": 0.112, "c": 0.09}, "Se": {"a": 0.108, "b": 0.105, "c": 0.103}}}, "structure": {"cell": {"a": 8.215, "b": 7.454, "c": 6.353, "beta": 129.07}, "sites": [["Cu", "2a", 0, 0, 0], ["Cu", "4b", 0.1694, 0.282, 0.5932], ["P", "2a", 0.6441, 0, 0.1264], ["O", "2a", 0.5835, 0, 0.31], ["Se", "2a", 0.9981, 0, 0.364], ["Se", "4b", 0.0346, 0.264, 0.8372]], "relaxed_in": "r²SCAN", "starting_structure": "a calculated one from the Open Quantum Materials Database"}, "ground_state": {"method": "r²SCAN", "program": "dft", "energy_above_hull_meV_per_atom": 122, "magnetic_order": "none"}, "notes_on_the_results": {"notes": ["For the interpolation, each force constant, apart from the dipoles' part, which is summed by Ewald's method, is shared among its pair's periodic images, with weights that fall as the seventh power of their distance, and the shares are then adjusted to meet Born and Huang's conditions of rotational invariance and zero stress. That leaves the modes at the superlattice's own wavevectors as they were calculated.", "The zone's boundary is listed only where a wave doubles the cell. The softest mode there has 50% of its kinetic energy on Cu and 43% on Se. Cu moves furthest.", "The dispersion's lines are in the reciprocal axes of the conventional cell, and run from Γ up to the wave that doubles the primitive cell. A point with * is interpolated, which is least sure for the lowest branches, and can make a real mode imaginary, or an imaginary one real. At ζ = 0 the longitudinal modes have their shift for that direction."]}, "run_times": {"this_property": ["r²SCAN single point (8 atoms, 480 k-points): 52 s on 4 vCPUs (AMD EPYC).", "r²SCAN single point, 120 runs: from 14 s (8 atoms, 480 k-points) to 86 s (16 atoms, 240 k-points) on 16 vCPUs, summing to 80 min.", "r²SCAN DFPT permittivity and Born charges with their ground state (8 atoms, 252 k-points, further k-points of its own for the field's response): 2.2 min on 16 vCPUs (AMD EPYC).", "phonopy, phonon spectrum and thermal properties from given force constants (8 atoms): 2 s on 4 vCPUs (AMD EPYC).", "phonopy, phonon spectrum and thermal properties from given force constants (8 atoms): 12 s on 1 vCPU (Intel Xeon).", "phonopy, phonon density of states from given force constants (8 atoms): 5 s on 1 vCPU (Intel Xeon).", "phonopy, phonon dispersion from given force constants (8 atoms): 1 s on 1 vCPU (Intel Xeon).", "Together these used 22 vCPU-hours."]}}